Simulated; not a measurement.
{"material": "amorphous SiO₂/largely crystalline HfO₂ with an oxide layer of 50% In and 50% Nd", "family": "dipole layers between amorphous silica and largely crystalline hafnia", "design": {"dopant": "Nd", "codopant": "In", "share": 50}, "added_cations_1e14_per_cm2": {"In": 3.63, "Nd": 3.63}, "method": "Learned potentials made this structure. NEP89 quenched the two films, and PET-MAD relaxed them, and then, with every mass set to 25 u, melted the middle of the stack at 5000 K, held it at 3200 K for 4.5 ps, cooled it to 1400 K in 9 ps and then to 100 K, and relaxed it. r²SCAN in our DFT code at 500 eV (PAW, Γ point, dipole correction) then relaxed it for up to 12 steps, towards 0.12 eV/Å. Atoms tagged 0 stayed where the potentials put them, and those tagged 2 moved as one body. The undoped stacks' and crystalline oxides' values were calculated beforehand in our DFT code, with the same PAW files. A threshold shift is the vacuum step of a blank, which is the same stack with a layer of HfO₂, less this stack's. The learned potential is poor for open 4f shells, so it melted La in place of Nd, and only the DFT relaxation tells the two apart. There Nd is trivalent, with its 4f electrons held in the core, so their levels are left out of the gap.", "check_against_measurements": "This method missed its check: for six elements, differences between mean shifts were 0.32 V off, where 0.25 was allowed and predicting no change gives 0.44. That supports a large change's direction, and not its size. The other quantities are unchecked. No measured shift was compared for In. No measured shift was compared for Nd.", "limits": "There is no silicon channel, gate metal or fixed charge, and the layer was put at the interface by hand. The potentials have no explicit long-range electrostatics. PET-MAD's energies favour large dipoles more than r²SCAN's do, so it probably exaggerates differences between layers. The slab's free faces can set its gap. The melt's height is fixed by an assumed volume for each oxide, which the added thickness mostly repeats.", "note": "This is one small glass. Its step scatters from glass to glass by 0.6 to 1.2 V, depending on the layer, so only the mean of many is a prediction. A state's shares are as our DFT code divides it among the atoms, and another division would give other shares.", "caution": "Some of these results are doubtful; see the notes after them.", "zero_of_the_shifts": "The blank only adds HfO₂ to HfO₂, which should shift nothing, yet its vacuum step lies 0.26 ± 0.05 V from that of the stack with no layer, for an unknown cause. So the zero of these shifts is unsure by about that much, and those from the blank were mostly more negative than the measured ones.", "threshold_shift_of_all_cells_V": {"mean": -0.443, "standard_error": 0.072, "cells": 127, "mean_from_the_stack_with_no_layer": -0.181}, "r2SCAN": {"vacuum_step_hafnia_less_silica_eV": -0.91, "slab_gap_eV": 2.761, "highest_filled_state_shares": {"Si": 0.0, "O": 0.95, "Hf": 0.04, "Nd": 0.01, "In": 0.0}, "lowest_empty_state_shares": {"Si": 0.04, "O": 0.52, "Hf": 0.01, "Nd": 0.02, "In": 0.41}, "threshold_shift_V": -0.483, "largest_force_left_eV_per_angstrom": 0.088, "dopants": {"In": {"effective_coordination_number": 4.29, "oxygen_bond_angstrom": 2.106, "share_of_its_oxygens_on_Si": 0.38, "share_of_its_oxygens_on_Hf": 0.46}, "Nd": {"effective_coordination_number": 5.42, "oxygen_bond_angstrom": 2.411, "share_of_its_oxygens_on_Si": 0.35, "share_of_its_oxygens_on_Hf": 0.59}}, "Si_O_Si_bridges": 44, "oxygens_on_one_Si": 8, "O_O_bonds": 0}, "structure_from_the_learned_potentials": {"cell_angstrom": [10.5, 10.5, 29.0], "elements": "Si O O O O O O O O O Si Si O Si O O O O O Si O O Si Si Si O O Si O O O O O Si Si Si Si O O O Si O Si O O Si O Si O O O O O O O Si Si O O Si O Si Si O O Si O O O O O Si Hf Hf O Hf Hf O O O Hf O Hf O O O O O O O O O O O Hf Hf O O O O O O O O O O O Hf O O O Hf O Hf Hf O Hf O O Hf O Hf Hf O O Hf O O Hf O O Hf Hf O Hf O O O Hf O Hf O O Hf Nd In In In O Nd Nd O O O Nd O O O O In O O O O", "tags": "01001000000011111010000110011010001111010101011010101011001001100001111011121212221222222221112211222112122112121211121212221112211121211112122111111111111111111111", "positions_angstrom": [[1.001, 0.464, 6.238], [0.659, 9.422, 10.181], [0.733, 9.462, 5.612], [10.414, 1.648, 5.897], [5.083, 10.456, 12.487], [9.079, 9.995, 8.576], [3.467, 5.588, 7.451], [7.79, 6.24, 5.25], [2.524, 7.428, 5.625], [0.857, 7.606, 7.563], [3.625, 1.691, 6.702], [9.263, 5.832, 5.833], [7.684, 2.351, 10.088], [3.994, 9.5, 11.701], [5.652, 2.54, 12.859], [9.628, 8.426, 15.652], [8.338, 6.938, 10.953], [1.061, 4.887, 7.8], [0.098, 10.42, 12.698], [0.24, 6.236, 8.193], [2.949, 3.075, 7.189], [9.174, 3.035, 7.93], [0.988, 7.881, 5.961], [9.299, 5.75, 10.585], [2.948, 4.251, 11.169], [4.939, 6.402, 5.302], [7.831, 2.153, 5.872], [8.685, 1.685, 11.139], [0.046, 6.366, 9.758], [4.55, 7.909, 7.382], [5.159, 1.542, 10.437], [6.599, 3.22, 7.93], [0.977, 0.293, 7.844], [2.572, 4.368, 8.063], [5.862, 1.243, 11.896], [10.494, 10.495, 9.157], [1.095, 6.217, 12.484], [7.4, 9.153, 10.447], [10.41, 6.859, 5.241], [0.307, 3.209, 14.403], [3.802, 6.824, 6.417], [9.395, 2.641, 12.216], [9.294, 2.764, 6.306], [8.473, 4.688, 9.709], [5.089, 1.95, 6.034], [6.9, 7.665, 10.931], [2.801, 3.987, 9.583], [7.906, 3.385, 8.907], [2.348, 3.021, 12.011], [3.947, 0.714, 7.936], [6.536, 7.811, 12.481], [9.305, 6.053, 7.457], [9.982, 1.153, 10.247], [6.349, 5.993, 7.412], [1.508, 5.742, 13.954], [5.666, 4.184, 12.522], [7.565, 9.588, 8.906], [6.233, 4.165, 5.476], [2.211, 5.679, 11.453], [6.339, 5.727, 5.806], [6.504, 0.295, 8.68], [4.949, 0.436, 9.224], [1.022, 9.402, 11.78], [2.498, 0.951, 5.79], [7.126, 8.416, 7.887], [6.422, 2.822, 6.343], [9.533, 4.225, 5.581], [10.15, 5.385, 11.986], [5.883, 7.13, 9.759], [4.538, 4.46, 11.404], [4.373, 9.646, 10.082], [5.906, 7.376, 8.117], [1.606, 2.774, 19.671], [8.618, 2.697, 19.722], [10.392, 1.746, 19.442], [8.629, 7.045, 23.331], [5.134, 8.648, 19.547], [1.625, 8.3, 21.746], [3.364, 9.554, 20.136], [1.629, 0.325, 21.941], [3.378, 9.712, 22.23], [5.128, 8.3, 21.748], [7.022, 5.471, 18.416], [10.381, 5.896, 23.754], [3.378, 3.089, 23.701], [8.628, 5.573, 21.945], [10.378, 8.335, 23.703], [5.126, 3.049, 21.745], [6.874, 3.088, 23.701], [6.878, 8.338, 23.706], [3.379, 0.648, 23.755], [5.116, 0.662, 15.502], [5.153, 4.594, 18.174], [8.288, 9.604, 17.892], [3.378, 4.46, 22.23], [10.378, 9.71, 22.233], [8.176, 0.432, 15.36], [5.147, 9.57, 17.79], [10.379, 3.087, 23.699], [6.877, 0.648, 23.759], [1.629, 3.05, 21.745], [3.281, 1.804, 19.198], [7.044, 5.983, 16.493], [3.379, 5.898, 23.757], [8.989, 6.727, 18.35], [8.627, 8.3, 21.748], [5.13, 0.324, 21.941], [8.874, 6.61, 15.946], [8.642, 6.449, 14.049], [5.127, 5.574, 21.942], [5.21, 4.901, 13.91], [6.878, 9.71, 22.235], [1.634, 9.41, 17.794], [1.63, 7.045, 23.328], [5.24, 2.805, 19.437], [7.145, 4.593, 12.11], [1.756, 4.448, 15.548], [8.627, 0.324, 21.946], [6.876, 9.552, 20.187], [5.129, 1.795, 23.328], [10.418, 4.251, 20.144], [8.628, 1.796, 23.33], [5.128, 7.045, 23.331], [6.876, 5.899, 23.755], [3.266, 4.263, 20.067], [6.548, 10.188, 16.429], [6.892, 4.246, 20.109], [10.379, 0.648, 23.755], [1.629, 1.797, 23.328], [3.737, 7.241, 19.079], [10.354, 9.06, 19.969], [1.778, 8.416, 19.498], [6.877, 4.461, 22.23], [7.917, 3.441, 15.071], [10.379, 4.461, 22.229], [8.618, 4.022, 18.156], [6.946, 1.731, 19.652], [1.573, 3.992, 17.944], [8.424, 8.452, 19.524], [1.631, 5.575, 21.938], [10.394, 5.227, 18.39], [3.374, 8.339, 23.7], [8.627, 3.049, 21.746], [3.236, 5.476, 18.37], [3.27, 0.78, 17.042], [10.206, 9.863, 17.073], [0.822, 1.976, 12.781], [9.382, 2.147, 15.624], [5.382, 2.026, 17.616], [8.395, 9.092, 13.7], [5.039, 7.215, 14.173], [7.507, 0.83, 11.961], [10.411, 5.325, 16.326], [6.645, 8.642, 15.203], [5.46, 3.128, 15.609], [0.833, 7.852, 12.322], [2.479, 10.12, 11.899], [3.919, 8.085, 12.424], [1.345, 6.522, 18.878], [8.736, 4.41, 13.432], [6.65, 7.195, 19.32], [3.108, 5.685, 16.378], [3.048, 2.926, 15.645], [0.446, 1.15, 16.454]]}, "structure_after_r2SCAN": {"cell_angstrom": [10.5, 10.5, 29.0], "elements": "Si O O O O O O O O O Si Si O Si O O O O O Si O O Si Si Si O O Si O O O O O Si Si Si Si O O O Si O Si O O Si O Si O O O O O O O Si Si O O Si O Si Si O O Si O O O O O Si Hf Hf O Hf Hf O O O Hf O Hf O O O O O O O O O O O Hf Hf O O O O O O O O O O O Hf O O O Hf O Hf Hf O Hf O O Hf O Hf Hf O O Hf O O Hf O O Hf Hf O Hf O O O Hf O Hf O O Hf Nd In In In O Nd Nd O O O Nd O O O O In O O O O", "tags": "01001000000011111010000110011010001111010101011010101011001001100001111011121212221222222221112211222112122112121211121212221112211121211112122111111111111111111111", "positions_angstrom": [[1.001, 0.464, 6.238], [0.657, 9.433, 10.177], [0.733, 9.462, 5.612], [10.414, 1.648, 5.897], [5.063, 10.444, 12.469], [9.079, 9.995, 8.576], [3.467, 5.588, 7.451], [7.79, 6.24, 5.25], [2.524, 7.428, 5.625], [0.857, 7.606, 7.563], [3.625, 1.691, 6.702], [9.263, 5.832, 5.833], [7.666, 2.339, 10.071], [3.974, 9.463, 11.712], [5.619, 2.526, 12.816], [9.5, 8.544, 15.516], [8.322, 6.945, 10.909], [1.061, 4.887, 7.8], [0.044, 10.412, 12.689], [0.24, 6.236, 8.193], [2.949, 3.075, 7.189], [9.174, 3.035, 7.93], [0.988, 7.881, 5.961], [9.284, 5.753, 10.566], [2.893, 4.228, 11.161], [4.939, 6.402, 5.302], [7.831, 2.153, 5.872], [8.67, 1.682, 11.119], [0.035, 6.376, 9.753], [4.55, 7.909, 7.382], [5.141, 1.532, 10.418], [6.599, 3.22, 7.93], [0.977, 0.293, 7.844], [2.572, 4.368, 8.063], [5.841, 1.22, 11.869], [10.492, 10.501, 9.156], [1.047, 6.216, 12.444], [7.406, 9.159, 10.444], [10.41, 6.859, 5.241], [0.068, 3.31, 14.375], [3.802, 6.824, 6.417], [9.346, 2.651, 12.193], [9.294, 2.764, 6.306], [8.462, 4.688, 9.696], [5.089, 1.95, 6.034], [6.895, 7.671, 10.913], [2.726, 3.949, 9.58], [7.906, 3.385, 8.907], [2.279, 3.019, 12.025], [3.947, 0.714, 7.936], [6.531, 7.856, 12.449], [9.305, 6.053, 7.457], [9.971, 1.162, 10.232], [6.349, 5.993, 7.412], [1.389, 5.742, 13.918], [5.623, 4.166, 12.445], [7.565, 9.588, 8.906], [6.233, 4.165, 5.476], [2.189, 5.672, 11.442], [6.339, 5.727, 5.806], [6.504, 0.295, 8.68], [4.94, 0.415, 9.222], [0.992, 9.399, 11.782], [2.498, 0.951, 5.79], [7.126, 8.416, 7.887], [6.422, 2.822, 6.343], [9.533, 4.225, 5.581], [10.11, 5.38, 11.962], [5.867, 7.136, 9.753], [4.497, 4.402, 11.322], [4.356, 9.63, 10.086], [5.906, 7.376, 8.117], [1.292, 2.872, 19.521], [8.308, 2.838, 19.573], [10.078, 1.866, 19.285], [8.351, 7.161, 23.177], [4.872, 8.765, 19.408], [1.347, 8.415, 21.592], [3.11, 9.679, 19.988], [1.35, 0.44, 21.787], [3.1, 9.827, 22.076], [4.849, 8.415, 21.594], [6.736, 5.589, 18.242], [10.103, 6.011, 23.6], [3.1, 3.204, 23.547], [8.35, 5.688, 21.79], [10.1, 8.451, 23.549], [4.848, 3.164, 21.591], [6.596, 3.203, 23.546], [6.599, 8.453, 23.552], [3.101, 0.764, 23.601], [4.984, 0.72, 15.379], [4.879, 4.755, 18.08], [8.061, 9.713, 17.736], [3.1, 4.576, 22.076], [10.1, 9.826, 22.078], [7.982, 0.487, 15.21], [4.905, 9.67, 17.632], [10.1, 3.202, 23.545], [6.599, 0.764, 23.605], [1.35, 3.166, 21.591], [2.964, 1.906, 19.067], [6.76, 6.121, 16.322], [3.1, 6.013, 23.603], [8.719, 6.85, 18.196], [8.349, 8.415, 21.594], [4.852, 0.44, 21.786], [8.626, 6.78, 15.833], [8.478, 6.508, 13.949], [4.849, 5.69, 21.787], [5.108, 4.861, 13.821], [6.599, 9.826, 22.08], [1.473, 9.522, 17.658], [1.351, 7.16, 23.174], [4.918, 2.97, 19.3], [7.095, 4.604, 12.058], [1.552, 4.475, 15.521], [8.349, 0.439, 21.791], [6.615, 9.676, 20.024], [4.85, 1.911, 23.174], [10.138, 4.369, 19.987], [8.35, 1.911, 23.176], [4.849, 7.161, 23.176], [6.598, 6.014, 23.6], [2.994, 4.354, 19.92], [6.39, 10.197, 16.3], [6.642, 4.389, 19.963], [10.1, 0.763, 23.601], [1.351, 1.912, 23.174], [3.463, 7.372, 18.949], [10.094, 9.165, 19.78], [1.542, 8.519, 19.36], [6.598, 4.577, 22.076], [7.672, 3.468, 14.993], [10.101, 4.576, 22.075], [8.337, 4.145, 17.989], [6.638, 1.889, 19.488], [1.293, 4.102, 17.784], [8.152, 8.563, 19.381], [1.352, 5.69, 21.784], [10.115, 5.348, 18.232], [3.096, 8.454, 23.546], [8.349, 3.165, 21.592], [2.962, 5.603, 18.26], [3.125, 0.861, 16.968], [10.036, 9.942, 16.985], [0.741, 2.018, 12.846], [9.137, 2.222, 15.597], [5.03, 2.193, 17.49], [8.305, 9.231, 13.609], [5.125, 7.13, 14.127], [7.49, 0.81, 11.941], [10.14, 5.459, 16.185], [6.585, 8.642, 15.132], [5.242, 3.041, 15.383], [0.784, 7.846, 12.284], [2.46, 10.082, 11.924], [3.916, 8.057, 12.446], [1.072, 6.631, 18.741], [8.667, 4.45, 13.43], [6.384, 7.319, 19.156], [2.895, 5.749, 16.278], [2.822, 2.928, 15.526], [0.226, 1.254, 16.378]]}, "notes_on_the_results": {"known_limit": "Where our DFT code holds a lanthanide's 4f shell in the core, it uses pslibrary's PAW files with an added f projector. That projector was set by agreement with VASP, so a repeat in VASP isn't wholly independent. "}, "run_times": ["melt and quench of 2 cells with the learned potential PET-MAD, 64 runs (164 atoms): 2,757 to 4,960 s each on 4 vCPUs (AMD EPYC, Intel Xeon).", "r²SCAN relaxation in our DFT code, 127 runs (164 atoms): 118 to 1,465 s each on 16 vCPUs (AMD EPYC, Intel Xeon).", "HSE06 single point in our DFT code, 4 runs (164 atoms): 840 to 1,235 s each on 16 vCPUs (Intel Xeon)."]}